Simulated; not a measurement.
{"formula": "Ca2NiAtO6", "space_group": "P2_1/c", "property": "magnetic ground state among collinear orders", "method": {"name": "r²SCAN+U (U = 2.4 eV on Ni)", "program": "dft", "known_error": "On oxides and halides with a U in our tests, it told rightly whether a magnet has a net moment or is an antiferromagnet in 158 of 184, missed measured ordered moments by 0.3 μB on average, and gave an order to 10 of 11 that really have none."}, "notes": ["The moments are spins alone, and a site's is that within a sphere whose radius is about 0.4 of its atom's shortest bond.", "A label such as O1 counts that element's sites, in the structure's order.", "The values with spin–orbit coupling rest on a further run, with no atom moved and the spins started along c. All the others leave it out.", "Moments that are too large can reverse the polarisation's sign, as they do in iron.", "Nearly all the compounds of At from which the hull is built are copies of like elements' compounds, so a missing competing phase is likelier than usual.", "Spin–orbit coupling, left out unless a result names it, is strong in At. In our r²SCAN tests it raised four astatides' formation energies by 0.2 eV per At atom, lowered KAtF₄'s by as much, and narrowed the astatides' gaps by up to 0.9 eV."], "caution": "Some of these results are doubtful; see the notes after them.", "values": {"magnetic_order": "ferromagnetic", "kind_of_order_is_decided_in_this_method": true, "net_moment_μB_per_formula_unit": 1.01, "magnetisation_T": 0.094, "site_moments_μB": {"Ni": 1.6, "At": -0.06, "O1": -0.09, "O2": -0.09, "O3": -0.1}, "with_spin_orbit": {"sizes_of_spin_moments_μB": {"Ni": 1.59}, "net_spin_moment_μB_per_formula_unit": 1.0}, "without_it_on_the_same_k_points": {"sizes_of_spin_moments_μB": {"Ni": 1.6}, "net_spin_moment_μB_per_formula_unit": 1.01}, "list_of_orders": [{"order": "parallel spins", "energy_meV_per_magnetic_atom": 0}, {"order": "spins opposed in none of the Ni–Ni pairs at 5.53 Å, half at 5.58 Å and none at 5.73 Å", "energy_meV_per_magnetic_atom": 39}, {"order": "spins opposed in none of the Ni–Ni pairs at 5.53 Å, 1/4 at 5.58 Å and half at 5.73 Å", "energy_meV_per_magnetic_atom": 69}, {"order": "spins opposed in none of the Ni–Ni pairs at 5.53 Å, all at 5.58 Å and none at 5.73 Å", "energy_meV_per_magnetic_atom": 71}, {"order": "spins opposed in all of the Ni–Ni pairs at 5.53 Å, half at 5.58 Å and all at 5.73 Å", "energy_meV_per_magnetic_atom": 73}]}, "structure": {"cell": {"a": 5.527, "b": 5.727, "c": 9.573, "beta": 124.33}, "sites": [["Ca", "4e", 0.2297, 0.0584, 0.7471], ["Ni", "2a", 0, 0, 0], ["At", "2d", 0.5, 0, 0.5], ["O", "4e", 0.1426, 0.2016, 0.4472], ["O", "4e", 0.2441, 0.7015, 0.4427], ["O", "4e", 0.3546, 0.0411, 0.2474]], "relaxed_in": "r²SCAN+U (U = 2.4 eV on Ni)", "starting_structure": "a guess, made by putting other elements into another crystal's structure, with its cell estimated from like compounds, by learned potentials and a fit to DFT's volumes"}, "ground_state": {"method": "r²SCAN+U", "program": "dft", "energy_above_hull_meV_per_atom": 18}, "notes_on_the_results": {"notes": ["By their coarse meshes of k-points, the list's energies can be several meV off.", "The polarisation is averaged over about 0.1 eV, and is negative since it favours the minority spin.", "This is the lowest state found from ten collinear starts. The list's distances and energies, per Ni, are from rougher runs with fewer k-points, on the structure relaxed from parallel spins. With the two compared states relaxed and with the full k-points, the best other state of short period (spins opposed in none of the pairs at 5.53 Å, all at 5.58 Å and none at 5.73 Å) lies 67 meV per Ni higher. An order that turns over less often, as with two layers up and two down, or unevenly, as with one spin in four, lies closer to parallel spins, at +34 meV per Ni with the full k-points, but isn't counted as the best other state. The list leaves out further states, from +72 up.", "The electrons with a U may settle in several states, and this is the lowest that a search found in this cell.", "The minority spin has a gap of 2.94 eV, with the Fermi level within 0.05 eV of its lower edge.", "The crystal comes out as a metal with its U, which suits insulators: a U favours moments, and an order of charges or orbitals that would open a gap can be missed."]}}